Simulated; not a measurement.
{"formula": "SrBi2Ta2O9", "space_group": "Cmc2_1", "property": "a dopant's or impurity's charge states, levels and formation energy", "of": {"defect": "Hf on Bi's site"}, "series": ["Guests on Bi's site in SrBi2Ta2O9 (Cmc2_1)", "Hf on Bi's site in different crystals"], "results": {"r²SCAN": {"method": {"name": "r²SCAN supercell at one k-point, searched from several starting structures in PBEsol, corrected for its size, and set against HSE06's band edges, with the energies of the states that are stable or nearly so from a larger supercell of 252 atoms", "program": "VASP 6.6.1 for the supercells and the alignment of the band edges, and our DFT code for the host's permittivities, gap in HSE06 and competing phases, with our own scripts for the search, the relaxations and the size correction", "known_error": "As it's run here, against 33 measured levels of 4d and 5d metals on a site (21 in Si or Ge), this method was 0.18 eV off on average, or 14% of the gap (35% at worst), and mostly too high, where guessing mid-gap is 26% off. Any that it didn't find in the gap (5) count as at its edge. That passed our mark. As it's run here, 16 levels of single donors were 0.12 eV from measured ones on average, or 39% of their mean depth. It gave no value for 4 more, which may be the harder ones. The tests of the method as it's run here weren't blind: the calculation, and our rules for which values count, were refined after results on those cases had been seen, though nothing was fitted to them. With earlier builds and no larger supercell, a blind test missed our pass mark on 20 donors, whose depths were 0.15 eV from measured ones on average (75% of the mean depth). Formation energies were checked only for 8 interstitial 3d metals in Si, and were 0.43 eV (16%) from measured ones on average, and mostly too low.", "formation_energies": "They are VASP's, all raised by 0.14 eV, which is our DFT code's difference from it on single points at a charge of +1, each with its own elements. That is because VASP's PAW files here are lighter."}, "values": {"host_band_gap_in_HSE06_eV": 3.77, "stable_charges": [1, 0], "further_charges_may_be_stable": true, "transition_levels": [{"charges": "+1/0", "rests_on": "a hydrogen-like model with r²SCAN's band mass", "above_valence_band_eV": 3.77, "below_conduction_band_eV": 0.0, "kind": "shallow donor"}], "formation_energy_with_fermi_level_at_valence_band_top_eV": {"+1": -1.25, "0": 2.52}, "formation_energy_with_fermi_level_in_mid_gap_eV": 0.64, "growth_for_these_energies": {"favours_the_defect": "most", "chemical_potentials_from_elements_at_0_K_eV": {"Hf": -6.91, "Bi": 0.0}, "in_equilibrium_with": ["elemental Bi", "solid SrTa₂O₆ from the Materials Project", "solid HfO₂ from the Materials Project"]}}, "bader_charges": {"method": "Bader's partition of r²SCAN's density in our DFT code, on VASP's structures and spins, in units of e. They are usually much smaller than formal charges.", "by_the_cell's_charge": {"+1": {"guest": 2.71, "atom_that_it_replaces": 1.98, "nearest_neighbours": [{"element": "O", "count": 6, "mean_charge": -1.27, "in_the_perfect_crystal": -1.23}]}}}, "second_code": {"method": "Our DFT code repeated the stable states in r²SCAN as single points on VASP's structures and spins, with its own PAW files and its own energies of the elements. It then searched each for a lower electronic state, with the spin free and the atoms held. The structures, the band edges, any change in a larger supercell and any hydrogen-like estimate are taken from the first calculation, so those aren't checked.", "formation_energy_from_the_elements_in_mid_gap": {"VASP_eV": -6.42, "dft_eV": -6.27, "difference_as_percent": 2.3}, "search_by_charge": {"+1": "It found no state more than 0.05 eV lower."}}}, "HSE06": {"method": {"name": "HSE06 supercell at one k-point, with the atoms relaxed from where r²SCAN left them after a search in PBEsol, and corrected for its size, with r²SCAN's changes of energy in a larger supercell of 252 atoms", "program": "Our DFT code, after the semilocal runs in VASP 6.6.1, with our own scripts for the search, the relaxations and the size correction", "known_error": "As it's run here, against 33 measured levels of 4d and 5d metals on a site (21 in Si or Ge), this method was 0.12 eV off on average, or 10% of the gap (32% at worst), and mostly too high, where guessing mid-gap is 26% off. Any that it didn't find in the gap (6) count as at its edge. That passed our mark. As it's run here, 19 levels of single donors were 0.10 eV from measured ones on average, or 32% of their mean depth. It gave no value for 1 more, which may be the harder ones. The tests of the method as it's run here weren't blind: the calculation, and our rules for which values count, were refined after results on those cases had been seen, though nothing was fitted to them. With an earlier build of VASP, no larger supercell and the atoms held, a blind test missed our pass mark on 20 donors, whose depths were 0.13 eV from measured ones on average (59% of the mean depth)."}, "values": {"host_band_gap_eV": 3.76, "stable_charges": [1, 0], "further_charges_may_be_stable": true, "transition_levels": [{"charges": "+1/0", "rests_on": "a hydrogen-like model with r²SCAN's band mass", "above_valence_band_eV": 3.76, "below_conduction_band_eV": 0.0, "kind": "shallow donor"}]}}, "DD-RSH-CAM": {"method": {"name": "DD-RSH-CAM supercell at one k-point, with the atoms relaxed from where r²SCAN left them after a search in PBEsol, and corrected for its size, with r²SCAN's changes of energy in a larger supercell of 252 atoms", "program": "Our DFT code, after the semilocal runs in VASP 6.6.1, with our own scripts for the search, the relaxations and the size correction", "known_error": "As it's run here, against 31 measured levels of 4d and 5d metals on a site (21 in Si or Ge), this method was 0.17 eV off on average, or 13% of the gap (32% at worst), and mostly too high, where guessing mid-gap is 25% off. Any that it didn't find in the gap (6) count as at its edge. That passed our mark. It gave no value for 2 more. As it's run here, 20 levels of single donors were 0.15 eV from measured ones on average, or 50% of their mean depth, and mostly too deep. The tests of the method as it's run here weren't blind: the calculation, and our rules for which values count, were refined after results on those cases had been seen, though nothing was fitted to them. With an earlier build of VASP, no larger supercell and the atoms held, a blind test missed our pass mark on 17 donors, whose depths were 0.19 eV from measured ones on average (79% of the mean depth)."}, "values": {"host_band_gap_eV": 4.43, "stable_charges": [1, 0], "further_charges_may_be_stable": true, "transition_levels": [{"charges": "+1/0", "rests_on": "a hydrogen-like model with r²SCAN's band mass", "above_valence_band_eV": 4.43, "below_conduction_band_eV": 0.0, "kind": "shallow donor"}]}}}, "agreement": "The functionals r²SCAN, HSE06 and DD-RSH-CAM agree that this defect can turn positive (a donor level), and that it is stable at a charge of +1 and 0. A level counts here however deep it is, and needn't dope the crystal. Further charges may be stable in each. The one level that can be compared is (+1/0): r²SCAN, HSE06 and DD-RSH-CAM make it shallow by the same hydrogen-like model, and differ by under 1% of the gap. These results aren't independent: the hybrids start from r²SCAN's structures and spins, or from each other's, and try no other charge, and r²SCAN takes HSE06's band edges.", "formation_energy_from_the_elements_in_mid_gap": {"about": "The guest comes from its element at 0 K, and any atom that it replaces returns to its own, so no compound limits their chemical potentials. The Fermi level is in the middle of HSE06's gap, and each method has its own lowest charge there. The elements have r²SCAN's structures and magnetic orders in each method, but for weak moments and moves worth under 0.05 eV, and any change that r²SCAN found in a larger supercell is added in each. Unless it's noted otherwise, the r²SCAN and rev-vdW-DF2 values are VASP's, shifted by our DFT code's difference from it on single points in r²SCAN. The HSE06 value comes from the same code and supercells as its levels, with no dispersion forces. The rev-vdW-DF2 value comes from single points in VASP on r²SCAN's structures and spins, at each charge within 0.5 eV of the lowest in r²SCAN. HSE06's and rev-vdW-DF2's formation energies haven't been checked against measurements. HSE06's value rests on elemental Hf, and a hybrid is poorly suited to a metal with partly filled d bands.", "r²SCAN": {"program": "VASP, shifted towards our DFT code", "charge": 1, "energy_eV": -6.27}, "HSE06": {"program": "our DFT code", "charge": 1, "energy_eV": -6.42, "by_charge_with_fermi_level_at_valence_band_top_eV": {"+1": -8.3}}, "rev-vdW-DF2": {"program": "VASP, shifted towards our DFT code", "charge": 1, "energy_eV": -5.76}, "agreement": {"on_the_sign": "they agree", "spread_eV": 0.66, "spread_as_percent_of_the_mean_size": 11}}, "explaining_quantities": {"about": "These are for the first supercell, and the charges that came out stable, except those whose energy is only an estimate. Each functional relaxes from the last one's structure, and stops once it's predicted to gain under 8 meV more (16 in r²SCAN, after its first step), so distances may be a few hundredths of an Å off its own minimum, or still the last one's. One k-point can split bonds that should be equal, by as much as 6% for a soft centre in a narrow gap, and so a splitting of that size doesn't show a real distortion. A guest's move off its site may be false too. Orbitals are Kohn–Sham ones at the supercell's one k-point, which misses the band edges, and count from that functional's own valence-band top with no correction for the cell's charge, so they aren't transition levels. The nearest atoms needn't all be bonded.", "host_band_edges_on_r²SCAN's_structure_with_the_mean_potentials_aligned": {"r²SCAN": {"valence_band_top_eV": 0.0, "conduction_band_bottom_eV": 2.92}, "HSE06": {"valence_band_top_eV": -0.57, "conduction_band_bottom_eV": 3.2}}, "host_static_permittivity_in_r²SCAN_principal_values": [65.8, 75.7, 85.4], "r²SCAN": {"moments_and_shares": "within VASP's atomic spheres", "nearest_atoms_of_the_replaced_atom_Å": {"O": [2.18, 2.27, 2.32, 2.46, 2.53, 2.61]}, "by_charge": {"+1": {"nearest_atoms_Å": {"O": [1.96, 2.1, 2.1, 2.13, 2.22, 2.34]}, "guest_off_its_site_Å": 0.32, "largest_move_of_a_host_atom_Å": 0.5, "the_cell's_moment_μB": 0, "highest_filled_orbital": {"eV": -0.03, "percent_on_the_guest": 0}, "lowest_empty_orbital": {"eV": 3.27, "percent_on_the_guest": 0}}}}, "HSE06": {"moments_and_shares": "Hirshfeld's and Voronoi's, in our DFT code", "nearest_atoms_of_the_replaced_atom_Å": {"O": [2.13, 2.23, 2.31, 2.39, 2.55]}, "by_charge": {"+1": {"nearest_atoms_Å": {"O": [1.95, 2.08, 2.09, 2.13, 2.25, 2.43]}, "guest_off_its_site_Å": 0.29, "largest_move_of_a_host_atom_Å": 0.49, "the_cell's_moment_μB": 0, "highest_filled_orbital": {"eV": -0.06, "percent_on_the_guest": 0}, "lowest_empty_orbital": {"eV": 4.14, "percent_on_the_guest": 0}}}}, "DD-RSH-CAM": {"moments_and_shares": "Hirshfeld's and Voronoi's, in our DFT code", "nearest_atoms_of_the_replaced_atom_Å": {"O": [2.11, 2.2, 2.31, 2.34, 2.57]}, "by_charge": {"+1": {"nearest_atoms_Å": {"O": [1.93, 2.05, 2.06, 2.1, 2.27]}, "guest_off_its_site_Å": 0.31, "largest_move_of_a_host_atom_Å": 0.48, "the_cell's_moment_μB": 0, "highest_filled_orbital": {"eV": -0.07, "percent_on_the_guest": 0}, "lowest_empty_orbital": {"eV": 4.82, "percent_on_the_guest": 0}}}}}, "structure": {"host": {"relaxed_in": "r²SCAN", "relaxed_by": "our DFT code", "cell": {"a": 25.143, "b": 5.553, "c": 5.558}, "sites": [["Sr", "4a", 0, 0.2478, 0], ["Bi", "8b", 0.1999, 0.2819, 0.0875], ["Ta", "8b", 0.0833, 0.2521, 0.4973], ["O", "4a", 0, 0.2068, 0.4833], ["O", "8b", 0.0675, 0.4914, 0.7453], ["O", "8b", 0.0836, 0.0127, 0.2263], ["O", "8b", 0.1567, 0.317, 0.4776], ["O", "8b", 0.2503, 0.0204, 0.2961]], "starting_structure": "a measured one from the Crystallography Open Database"}, "defect_in_r²SCAN": {"supercell_vectors_Å": [[0.0, 0.0, -11.117], [0.0, 11.105, -5.558], [12.571, -2.776, 0.0]], "the_16_nearest_atoms_from_the_guest_by_charge_Å": {"+1": [["O", 1.08, 1.2, 1.11], ["O", -1.35, -0.09, 1.61], ["O", 0.95, -1.52, 1.1], ["O", 0.98, 0.99, -1.61], ["O", -1.37, 1.63, -0.62], ["O", 0.78, -1.6, -1.52], ["O", 3.35, -0.72, -0.67], ["Bi", 2.33, 2.72, -0.08], ["Bi", 2.19, -0.48, -2.82], ["Bi", 2.2, -2.87, -0.06], ["Bi", -0.19, 2.36, 2.74], ["Bi", 2.28, -0.5, 2.77], ["Bi", -0.26, 2.27, -2.86], ["O", -1.34, 0.05, -3.47], ["O", -3.33, -1.74, 0.67], ["Ta", -3.17, -0.36, 2.12]]}}}, "notes": {"on all the methods": ["Charges from +1 to −1 were calculated, in a supercell of 112 atoms whose images lie 11.1 Å apart. There, at one mean-value k-point, away from Γ, VASP relaxed 16 defect structures with PBEsol, and then, with r²SCAN, the best at each charge that the defect held. A relaxation stops, often at its first step in the second functional, once it is predicted to gain under 4 meV more in the first or 8 meV in the second (16 after its first step), and that gain is counted. One that runs out of steps may have up to 50 meV left. The size correction (after Kumagai and Oba) uses a static permittivity of 66 to 85 by axis. Of the structures in PBEsol, 4 began from random distortions, at a charge of +1. Where PBEsol left other forms near the best there, the lowest few were relaxed in r²SCAN too. That stage found no clearly lower state that is counted.", "Only the nearest neighbours are listed, so longer bonds may be left out.", "Every value leaves out spin–orbit coupling, which in r²SCAN narrows the host's gap by 0.02 eV (1%). It is strong in the 5d shell of Hf, so any level or spin that involves that shell is less sure.", "The host was relaxed with its symmetry kept. On a coarser k-mesh that both codes took, VASP's gap with the supercell's PAW files differs from our DFT code's in HSE06 by −0.061 eV (−1.6%), and in DD-RSH-CAM by −0.062 eV (−1.4%). The conduction-band bottom is set by our DFT code's gap, so depths below it from VASP's cells would change by as much against VASP's own.", "DD-RSH-CAM's share of exact exchange comes from the electronic permittivity in r²SCAN, and wasn't made self-consistent. Fitted to the screening in the random-phase approximation on r²SCAN's bands, its inverse range is 1.40 Å⁻¹.", "The search can still miss a lower structure. In 91 settled defects of a random sample, twelve further random starting structures at each charge that they held lowered the least energy at some Fermi level by over 0.1 eV in 11, in r²SCAN's first supercell. The median of those falls was 0.4 eV (17% of the gap), and the largest 1.9 eV. Counting unstable charges too, 27 of 424 states fell by over 0.1 eV. This record's values include no such further random structures.", "To scale any error here, 0.1 eV is 2.7% of this crystal's gap in HSE06. The tests and other runs of ours that the methods' notes cite mostly used earlier builds of the programs."], "on r²SCAN": ["Aligned by the mean electrostatic potential, HSE06's valence-band top lies 0.57 eV below r²SCAN's, and its conduction-band bottom 0.28 eV above r²SCAN's, whose gap is 2.92 eV with the supercell's settings. Unless it is said below, a deep level stays put while those edges move, so its depth changes by that edge's shift.", "With r²SCAN, VASP also relaxed the states that are stable or nearly so in a larger supercell, of 252 atoms whose images lie 15.1 Å apart, and corrected them likewise. That changed their energies by +0.03 eV at +1. The results include those changes, while the structures are the first cell's. Any other charge takes the change of the nearest one that was repeated. Counting from the valence-band top, the first cell alone gave (+1/0) shallow, under 0.01 eV from the conduction-band bottom by a hydrogen-like model.", "The level (+1/0) is shallow: no deeper state of its electron was found by a search that began in PBEsol, and a hydrogen-like model with a calculated band mass of 0.54 free-electron masses binds it by under 0.01 eV.", "At a charge of +1, it has 6 O at 1.96 to 2.34 Å, where Bi had 5 O at 2.16 to 2.55 Å, and lies 0.3 Å off the site.", "Where Hf has a partly filled d or f shell, its levels are less sure, since r²SCAN misplaces such a shell. At a charge of −1 the extra electrons spread widely from each of the search's usual starting structures that settled in PBEsol, whose conduction band lies too low. So three distorted starting structures were relaxed again at a k-point where that band lies 0.65 eV higher. None gave a settled structure with those electrons localised in the gap. A DX centre isn't ruled out.", "O₂ is taken as no richer than at 1000 K and 1 bar, and all else is at 0 K. With the Fermi level less than 1.25 eV above the valence-band top its energy is below zero, so it would form until it had pushed the Fermi level back.", "In such a compound of Bi and Ta, HSE06's gap may be too wide as well as too narrow, and the levels' depths err with it. The edges' error also passes into the formation energies of charged states, and of those with a shallow or localised carrier.", "The chemical potentials rest on energies at 0 K in r²SCAN, by our DFT code, of the elements, the host and any competing phases, each relaxed within its symmetry and searched for lower magnetic states in small cells. Those phases were picked from lists of known and predicted crystals by earlier calculations and learned potentials' estimates, so one may have been missed. Unmeasured cells that seem to be only the host with a little of the guest weren't counted."], "on HSE06": ["Our DFT code then relaxed the perfect cell and two of the defect's structures in HSE06, on the same lattice. The perfect cell's atoms moved by up to 0.07 Å, which gained 0.29 eV, and the defect's structures were given the same moves beforehand. The valence-band top and the gap of 3.76 eV are HSE06's by our DFT code for the crystal's own cell, whose atoms were relaxed likewise, but on a k-mesh and with its symmetry kept. That narrowed the gap by 0.01 eV.", "At each structure's end our DFT code searched for a lower electronic state, with the net spin free. The atoms were held in that search, so it can miss a state that is lower only once they have moved. For the states that count it found none more than 0.03 eV lower.", "With r²SCAN, VASP also relaxed the states that are stable or nearly so in a larger supercell, of 252 atoms whose images lie 15.1 Å apart, and corrected them likewise. That changed their energies by +0.03 eV at +1. HSE06 wasn't run in that cell, and its energies at those charges are given the same changes. Any other charge takes the change of the nearest one that was repeated.", "As the Fermi level rises through the gap, the defect's charge goes from +1 to 0. (+1/0) is shallow: no deeper state of its electron was found, and a hydrogen-like model with a calculated band mass of 0.54 free-electron masses binds it by under 0.01 eV. No negative state was found to be stable in the gap.", "Counting from the valence-band top, the study from r²SCAN's energies, in HSE06's gap of 3.77 eV on r²SCAN's structure, has (+1/0) shallow, under 0.01 eV from the conduction-band bottom by a hydrogen-like model.", "At a charge of +1, it has 5 O at 1.95 to 2.25 Å, where Bi had 5 O at 2.12 to 2.57 Å, and lies 0.3 Å off the site.", "In HSE06 some of the charge is in a band at a charge of 0, so that state is left out.", "The defect's own relaxation in HSE06 gained 0.05 eV at +1.", "Where Hf has a partly filled d or f shell, its levels are less sure, since its starting structures and spins come from semilocal functionals, and a hybrid too can misplace such a shell. At a charge of −1 the extra electrons spread widely from each of the search's usual starting structures that settled in PBEsol, whose conduction band lies too low. So three distorted starting structures were relaxed again at a k-point where that band lies 0.65 eV higher. None gave a settled structure with those electrons localised in the gap. A DX centre isn't ruled out.", "These further numbers aren't settled. A state at a charge of 0 isn't counted, since some of the charge is in a band. If it is counted, then by HSE06's own states, at +1 and 0, (+1/0) lies 0.16 eV inside the conduction band. The energy of so spread an electron depends on the cell. At its one k-point, the perfect crystal's lowest empty level lies 0.36 eV above the conduction-band bottom, and the electron gains up to 0.08 eV by exchange with itself.", "A shallow level's depth isn't the hybrid's own, since the model takes the mass and permittivity that the study in r²SCAN used. In such a compound of Bi and Ta, HSE06's gap may be too wide as well as too narrow, and the levels' depths err with it."], "on DD-RSH-CAM": ["Our DFT code then relaxed the perfect cell and two of the defect's structures in DD-RSH-CAM, on the same lattice. The perfect cell's atoms moved by up to 0.13 Å, which gained 1.06 eV, and the defect's structures were given the same moves beforehand. The valence-band top and the gap of 4.43 eV are DD-RSH-CAM's by our DFT code for the crystal's own cell, whose atoms were relaxed likewise, but on a k-mesh and with its symmetry kept. That narrowed the gap by 0.03 eV. DD-RSH-CAM's share of exact exchange falls from 100% at short range to 19% at long range, which is the inverse of the crystal's electronic permittivity, and is half way between at 0.3 Å. Where a band edge is made of d levels whose shell isn't full, DD-RSH-CAM's gap can be far too wide: by 1 to 3 eV in the monoxides from MnO to NiO (Liu et al., 2020, J. Phys.: Condens. Matter 32, 015502). In our tests it is 0.7 eV too wide in TiO₂, whose shell is empty, and in LiCoO₂, whose cobalt has no moment, it is 6.5 eV where HSE06 gives 4.2.", "At each structure's end our DFT code searched for a lower electronic state, with the net spin free. The atoms were held in that search, so it can miss a state that is lower only once they have moved. For the states that count it found none more than 0.03 eV lower.", "With r²SCAN, VASP also relaxed the states that are stable or nearly so in a larger supercell, of 252 atoms whose images lie 15.1 Å apart, and corrected them likewise. That changed their energies by +0.03 eV at +1. DD-RSH-CAM wasn't run in that cell, and its energies at those charges are given the same changes. Any other charge takes the change of the nearest one that was repeated.", "As the Fermi level rises through the gap, the defect's charge goes from +1 to 0. (+1/0) is shallow: no deeper state of its electron was found, and a hydrogen-like model with a calculated band mass of 0.54 free-electron masses binds it by under 0.01 eV. No negative state was found to be stable in the gap.", "Counting from the valence-band top, the study from r²SCAN's energies, in HSE06's gap of 3.8 eV, has (+1/0) shallow, under 0.01 eV from the conduction-band bottom by a hydrogen-like model.", "At a charge of +1, it has 5 O at 1.93 to 2.27 Å, where Bi had 4 O at 2.09 to 2.32 Å, and lies 0.3 Å off the site.", "In DD-RSH-CAM some of the charge is in a band at a charge of 0, so that state is left out.", "The defect's own relaxation in DD-RSH-CAM gained 0.10 eV at +1.", "Where Hf has a partly filled d or f shell, its levels are less sure, since its starting structures and spins come from semilocal functionals, and a hybrid too can misplace such a shell. At a charge of −1 the extra electrons spread widely from each of the search's usual starting structures that settled in PBEsol, whose conduction band lies too low. So three distorted starting structures were relaxed again at a k-point where that band lies 0.65 eV higher. None gave a settled structure with those electrons localised in the gap. A DX centre isn't ruled out.", "These further numbers aren't settled. A state at a charge of 0 isn't counted, since some of the charge is in a band. If it is counted, then by DD-RSH-CAM's own states, at +1 and 0, (+1/0) lies 0.06 eV below the conduction-band bottom. The energy of so spread an electron depends on the cell. At its one k-point, the perfect crystal's lowest empty level lies 0.37 eV above the conduction-band bottom, and the electron gains up to 0.30 eV by exchange with itself.", "A shallow level's depth isn't the hybrid's own, since the model takes the mass and permittivity that the study in r²SCAN used."]}, "run_times": ["HSE06 single point, with a search for lower states, in our DFT code (112 atoms): 852 s on 8 vCPUs (AMD EPYC).", "HSE06 relaxation, with a search for lower states, in our DFT code, 3 runs (112 atoms): 1,200 to 8,377 s each on 8 vCPUs (AMD EPYC, Intel Xeon).", "HSE06 band edges of the host in our DFT code (28 atoms): 61 s on 16 vCPUs (AMD EPYC).", "HSE06 relaxation of the host's own cell in our DFT code (28 atoms): 318 s on 8 vCPUs (AMD EPYC).", "HSE06 band edges of the host in our DFT code (28 atoms): 111 s on 8 vCPUs (AMD EPYC).", "DD-RSH-CAM single point, with a search for lower states, in our DFT code (112 atoms): 1,713 s on 8 vCPUs (AMD EPYC).", "DD-RSH-CAM relaxation, with a search for lower states, in our DFT code, 3 runs (112 atoms): 2,359 to 17,586 s each on 8 vCPUs (AMD EPYC).", "DD-RSH-CAM band edges of the host in our DFT code (28 atoms): 129 s on 16 vCPUs (AMD EPYC).", "DD-RSH-CAM relaxation of the host's own cell in our DFT code (28 atoms): 524 s on 8 vCPUs (AMD EPYC).", "DD-RSH-CAM band edges of the host in our DFT code (28 atoms): 783 s on 8 vCPUs (Intel Xeon).", "HSE06 single point of a reference in our DFT code, 2 runs (2 atoms): 30 to 61 s each on 8 vCPUs (AMD EPYC).", "r²SCAN single point, with a search for lower states, in our DFT code, 2 runs (112 atoms): 166 to 195 s each on 8 vCPUs (AMD EPYC).", "r²SCAN single point of a reference in our DFT code, 2 runs (2 atoms): 5 to 7 s each on 8 vCPUs (AMD EPYC)."]}